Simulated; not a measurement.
{"formula": "NbPd3", "space_group": "I4/mmm", "property": "shifts of the vibrations at Γ with pressure", "method": {"name": "harmonic modes at Γ, from force constants by perturbation theory in r²SCAN, in cells with 2% less and more volume, with the shape and atoms relaxed", "program": "The DFT code, with our own scripts for the modes and their slopes", "known_error": "In our only test on a metal, Sb, the slope was nearly twice the measured one, while in 14 insulators without moments, half of 62 measured slopes, all under 10 cm⁻¹ per GPa, were met within 0.4."}, "notes": ["A Grüneisen parameter is −d ln ν/d ln V, and a slope is that times the frequency over the bulk modulus, both at zero pressure and 0 K.", "In our tests, two codes' Grüneisen parameters differed by up to 0.15 for lines above 170 cm⁻¹, and mostly by up to 0.4 for those from 90 to 150, and none under 90 was compared. For a line near 90 cm⁻¹ that pressure softens fast, they were −5.9 and −4.4.", "The k-points can move a metal's low modes far: in our tests a denser mesh raised one by half in one metal, and made a large imaginary one real in another."], "caution": "Some of these results are doubtful; see the notes after them.", "values": {"highest_mode_slope_cm-1_per_GPa": 2.1, "highest_mode_gruneisen_parameter": 2.18, "least_gruneisen_parameter_of_modes_from_50_cm-1": 2.18, "modes": [{"frequency_cm-1": 146, "symmetry": "Eu", "allowed_in": "infrared", "gruneisen_parameter": 3.6, "slope_cm-1_per_GPa": 2.4, "kinetic_energy_and_motion": "Pd 78%, Nb 22%"}, {"frequency_cm-1": 151, "symmetry": "B1g", "allowed_in": "Raman", "gruneisen_parameter": 2.4, "slope_cm-1_per_GPa": 1.7, "kinetic_energy_and_motion": "Pd 100%"}, {"frequency_cm-1": 153, "symmetry": "A2u", "allowed_in": "infrared", "gruneisen_parameter": 2.6, "slope_cm-1_per_GPa": 1.8, "kinetic_energy_and_motion": "Nb 71%, Pd 29%"}, {"frequency_cm-1": 158, "symmetry": "Eu", "allowed_in": "infrared", "gruneisen_parameter": 2.4, "slope_cm-1_per_GPa": 1.7, "kinetic_energy_and_motion": "Nb 56%, Pd 44%"}, {"frequency_cm-1": 191, "symmetry": "A2u", "allowed_in": "infrared", "gruneisen_parameter": 2.8, "slope_cm-1_per_GPa": 2.5, "kinetic_energy_and_motion": "Pd 93%"}, {"frequency_cm-1": 206, "symmetry": "Eg", "allowed_in": "Raman", "gruneisen_parameter": 2.18, "slope_cm-1_per_GPa": 2.1, "kinetic_energy_and_motion": "Pd 100%"}], "bulk_modulus_GPa": 217, "percent_change_of_axes_for_1_percent_of_volume": {"a": 0.34, "c": 0.33}}, "structure": {"cell": {"a": 3.901, "c": 8.027}, "sites": [["Nb", "2a", 0, 0, 0], ["Pd", "2b", 0, 0, 0.5], ["Pd", "4d", 0, 0.5, 0.25]], "relaxed_in": "r²SCAN", "starting_structure": "a measured one from the Crystallography Open Database"}, "ground_state": {"method": "r²SCAN", "program": "dft", "energy_above_hull_meV_per_atom": 0, "magnetic_order": "none"}, "notes_on_the_results": {"notes": ["If it's really a metal, free electrons largely hide the infrared lines.", "A separate calculation of its harmonic spectrum, by frozen waves, found no imaginary mode at its own wavevectors."]}, "run_times": {"this_property": ["r²SCAN relaxation in a fixed cell, 5 runs (4 atoms, 3,456 k-points, 1 step): 5 to 11 s each on 16 vCPUs, summing to 33 s.", "r²SCAN DFPT Γ-point phonons with their ground state, 3 runs (4 atoms, 3,456 k-points): 3.2 to 6.3 min each on 16 vCPUs, summing to 14 min.", "Together these used 3.9 vCPU-hours."]}}